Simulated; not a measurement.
{"formula": "La2Pd9Sn4", "space_group": "P-3m1", "property": "plasma frequency and Fermi velocity", "method": {"name": "r²SCAN", "program": "The DFT code and BoltzTraP2 26.3.1", "known_error": "In our tests on 28 metals, its plasma frequencies missed the measured ones by 13% in the median and were mostly too high, most of all in the magnets Fe and FeSn, at 1.7 and 2.6 times the measured."}, "notes": ["BoltzTraP2 interpolated the bands from 553 irreducible k-points. The sums over the Fermi surface are at 300 K, without spin–orbit coupling. The plasma frequency is Drude's, unscreened. All electrons are taken to have one mean free path λ, which isn't calculated. Correlations that make electrons heavier are left out."], "values": {"plasma_frequency_eV": 4.13, "rms_fermi_velocity_1e5_m_per_s": 5.18, "resistivity_times_mean_free_path_1e-16_ohm_m2": 16.0, "lowest_plasma_frequency_eV": 2.49, "highest_plasma_frequency_eV": 4.74, "resistivity_times_mean_free_path_along_best_axis_1e-16_ohm_m2": 12.5, "resistivity_times_mean_free_path_along_worst_axis_1e-16_ohm_m2": 35.7}, "structure": {"cell": {"a": 4.541, "c": 16.794}, "sites": [["La", "2d", "1/3", "2/3", 0.2529], ["Pd", "1a", 0, 0, 0], ["Pd", "2c", 0, 0, 0.1624], ["Pd", "2c", 0, 0, 0.3564], ["Pd", "2d", "1/3", "2/3", 0.0611], ["Pd", "2d", "1/3", "2/3", 0.4453], ["Sn", "2d", "1/3", "2/3", 0.6023], ["Sn", "2d", "1/3", "2/3", 0.8967]], "relaxed_in": "r²SCAN", "starting_structure": "a calculated one from the Alexandria database"}, "ground_state": {"method": "r²SCAN", "program": "dft", "energy_above_hull_meV_per_atom": 98, "magnetic_order": "none"}, "notes_on_the_results": {"notes": ["The plasma frequency is 4.74 eV in the ab plane and 2.49 along c, with a root mean square of 4.13. On their own k-mesh, these sums have 0.49 states per eV and atom at the Fermi level.", "The resistivity times λ is 12.5 × 10⁻¹⁶ Ω m² in the ab plane and 35.7 along c, with a harmonic mean of 16.0."]}, "run_times": {"this_property": ["r²SCAN single point with band energies, 7 runs (15 atoms, 225 k-points): from 13 s (bands at 36 k-points) to 1.8 min (bands at 320 k-points) on 16 vCPUs (Intel Xeon), summing to 7.5 min.", "BoltzTraP2, band interpolation and Boltzmann transport, 4 runs (15 atoms): from 5 s (9 bands, 36 irreducible k-points) to 7 s (10 bands, 553 irreducible k-points) on 4 vCPUs (AMD EPYC), summing to 23 s.", "Together these used 2.0 vCPU-hours."]}}